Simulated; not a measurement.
{"formula": "C6H4N2Se", "space_group": "P2_1/c", "property": "effective masses", "method": {"name": "r²SCAN+rVV10 without spin–orbit coupling or phonons, as the bare bands' conductivity masses, averaged over each edge's carriers at 300 K", "program": "The DFT code and BoltzTraP2 26.3.1"}, "notes": ["A carrier's mass is the harmonic mean over directions.", "The distance to the next band is the least at one k-point, among the states within 0.1 eV of the edge.", "Coordinates of k are in the reciprocal axes of the conventional cell.", "The remaining notes are on the crystal's structure and ground state.", "In a crystal of molecules, the gap in r²SCAN+rVV10 was typically 35 to 45% narrower than by G₀W₀ in our tests."], "structure": {"cell": {"a": 7.615, "b": 7.696, "c": 10.932, "beta": 108.26}, "sites": [["C", "4e", 0.0348, 0.1489, 0.2255], ["C", "4e", 0.0885, 0.2031, 0.1213], ["C", "4e", 0.1495, 0.6111, 0.2922], ["C", "4e", 0.2088, 0.6824, 0.5147], ["C", "4e", 0.2737, 0.6299, 0.4152], ["C", "4e", 0.3924, 0.0271, 0.3382], ["H", "4e", 0.1966, 0.5669, 0.2137], ["H", "4e", 0.2319, 0.2362, 0.134], ["H", "4e", 0.3026, 0.6967, 0.612], ["H", "4e", 0.4194, 0.6044, 0.4327], ["N", "4e", 0.0306, 0.718, 0.4969], ["N", "4e", 0.4874, 0.0385, 0.6889], ["Se", "4e", 0.2116, 0.1291, 0.3952]], "relaxed_in": "r²SCAN+rVV10", "starting_structure": "a measured one from the Crystallography Open Database"}, "values": {"electron_mass_mₑ": 3.6, "electron_masses_by_direction_mₑ": {"along b": 1.7, "at 3° from c": 5.4, "at 3° from the normal to the bc plane": 19}, "electron_density_of_states_mass_mₑ": 4.0, "effective_density_of_conduction_states_at_300_K_per_cm3": 2e+20, "conduction_bottom_at": "zone-boundary point k = (0.5, 0, 0)", "distance_to_the_next_conduction_band_eV": 0.0, "hole_mass_mₑ": 7.0, "hole_masses_by_direction_mₑ": {"along [101]": 4.4, "along b": 6.2, "at 21° from [10−1]": 27}, "hole_density_of_states_mass_mₑ": 9.1, "effective_density_of_valence_states_at_300_K_per_cm3": 6.9e+20, "valence_top_at": "near k = (0.24, 0, 0.31)", "distance_to_the_next_valence_band_eV": 0.0}, "ground_state": {"method": "r²SCAN+rVV10", "program": "dft", "energy_above_hull_meV_per_atom": 346, "magnetic_order": "none"}, "notes_on_the_results": {"notes": ["The valence band comes within 0.02 eV of its top at the zone-boundary point k = (0.5, 0, 0) too.", "The remaining notes are on the crystal's structure and ground state.", "Its volume ends 7% smaller than in the measured structure from which it began. The calculation leaves out thermal and zero-point expansion."], "on_the_method": {"known_error": "We have no test on crystals of molecules or on bands as narrow as its electrons' and holes', whose masses depend strongly on the functional, and whose real carriers often hop as small polarons."}}, "run_times": {"this_property": ["r²SCAN+rVV10 single point with band energies, 6 runs (52 atoms, 18 k-points): from 5 s (bands at 1 k-point) to 74 s (bands at 320 k-points) on 16 vCPUs, summing to 3.9 min.", "BoltzTraP2, band interpolation and Boltzmann transport (52 atoms, 10 bands, 304 irreducible k-points): 4 s on 4 vCPUs (AMD EPYC).", "Together these used 62 vCPU-minutes."]}}